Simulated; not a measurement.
{"formula": "HfP2", "space_group": "Pnma", "property": "vacancy", "of": {"defect": "Hf vacancy", "charge": 0}, "method": {"name": "r²SCAN supercell, relaxed in a fixed cell", "program": "dft", "known_error": "In 25 pure metals the vacancy's energy was 0.3 eV from the measured one on average and up to 1.1 eV off; no alloy or metallic compound was checked, and of magnetic compounds only two oxides, whose O vacancies were 0.3 and 0.9 eV too high."}, "notes": ["The values leave out spin–orbit coupling.", "The remaining notes are on the crystal's structure and ground state.", "A real form can lie above another if it is made at high pressure or temperature. DFT can also misrank two forms, as r²SCAN puts rutile above anatase, and hcp Co above bcc."], "caution": "The crystal's structure or ground state is in some doubt; see the notes after the results.", "structure": {"cell": {"a": 6.474, "b": 3.506, "c": 8.672}, "sites": [["Hf", "4c", 0.2207, 0.25, 0.1634], ["P", "4c", 0.0932, 0.25, 0.8558], ["P", "4c", 0.1088, 0.25, 0.4607]], "relaxed_in": "r²SCAN", "starting_structure": "a calculated one from the Materials Project"}, "values": {"formation_energy_with_its_atom_put_in_its_element_eV": null, "element_as": null, "change_of_net_moment_muB": null}, "ground_state": {"method": "r²SCAN", "program": "dft", "energy_above_hull_meV_per_atom": 6, "magnetic_order": "none"}, "notes_on_the_results": {"notes": ["Its energy isn't settled. It seems to shift the Fermi level of so small a supercell, which can make its energy far too high. In a supercell of 48 atoms that repeats every 9.5 Å, the calculation gave 4.75 eV for the vacancy, against hcp Hf (space group P6_3/mmc). A lone vacancy's energy in this crystal may be very different, so nothing here counts as a value. A learned potential (PET-OMat) gave DFT its first guess.", "The remaining notes are on the crystal's structure and ground state.", "The crystal lies 6 meV per atom above another structure of this formula, one from Alexandria in space group I4/mcm."]}, "run_times": {"this_property": ["The learned potential PET-OMat, relaxations of a supercell with a vacancy (47 atoms, 1 defect position): 41 s on 16 vCPUs (AMD EPYC).", "r²SCAN relaxation in a fixed cell, 2 runs (3×3×3 k-mesh, 5 steps): 37 s (47 atoms) and 45 s (48 atoms) on 16 vCPUs (AMD EPYC).", "r²SCAN single point, 3 runs: from 13 s (12 atoms, 864 k-points) to 2.3 min (47 atoms, 6×6×6 k-mesh) on 16 vCPUs (AMD EPYC), summing to 2.9 min.", "r²SCAN single point (12 atoms, 108 k-points): 12 s on 4 vCPUs (AMD EPYC).", "Together these used 81 vCPU-minutes.", "Its runs, timed or not, include those on the perfect crystal, but not any shared ones behind its element's energy."]}}